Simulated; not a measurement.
{"series": "Guests making the same hops into vacancies of amorphous Ni₅₅W₄₅, in which only the guest changes", "guest": "Ni", "host": "amorphous Ni₅₅W₄₅", "what": "One Ni atom on a site of Ni or W, hopping into a vacancy of that site's element beside it. A real glass needn't diffuse by vacancies, which can close up, above all when it's warm.", "method": "Plane-wave PAW DFT in our DFT code, in neutral cells at the host's own lattice, with a Gaussian smearing of 0.1 eV and no vibrational terms. r²SCAN relaxed the atoms to about 0.025 eV/Å, and ran climbing-image elastic bands to 0.06, at the one k-point (¼, ¼, ¼) and without the program's default test that a top has only one unstable direction. Its energies are single points with a search for lower electronic states, on a shifted 2×2×2 mesh, with a smooth cutoff centred on 510 eV, and are extrapolated to no smearing. PBEsol and RPBE have the same structures, scaled to the host's volume in that functional, with no relaxation or search of their own, so a very low barrier can come out negative. They start from r²SCAN's state, or for a foreign guest from V to Ni afresh, with a moment on it.", "search": "The learned potential PET-MAD-S 1.6 tried 24 random vacancies, each with up to three of its nearest like atoms. 18 stayed open at both ends of a hop with a barrier, and each took its easiest such hop. r²SCAN ran 12 of them for the host's own atom, and these are among those that it confirmed. So they aren't a fair sample of all its sites, and probably favour that atom over a guest. A guest starts from that atom's band. The potential also relaxed three bowed paths for it, and r²SCAN ran the lowest that went another way, if that was about as low. Other neighbours' hops, and the vacancy's way back round the guest, weren't tried.", "definitions": "The substitution energy is that of exchanging a host atom for the guest, with both elements as reservoirs. It and the binding count from any lower state to which the host relaxed once its atom was put back (host_settled_by_eV). A vacancy's formation energy is against its own element too. The binding is positive where the guest makes the vacancy cheaper to form. The barrier is the path's top over its start. The activation over the host's own atom is the guest's barrier, less that atom's on the same hop and less the binding. An element's reference is its crystal, relaxed in each functional: face-centred cubic Ni (μB an atom: 0.7 in r²SCAN, 0.6 in PBEsol, 0.7 in RPBE); body-centred cubic W. A rate is (kT/h) exp(−barrier/kT), with that prefactor assumed, for a guest that is already at the start. It ignores the hop back, and so is no rate of diffusion. Neighbours lie within 0.45 Å of the sum of the two covalent radii. Charges and volumes are Bader's, and are null where the program warned of unstable basins at or beside the guest, and for Be, whose charges proved erratic. Moments are Hirshfeld's, and in a host that is otherwise no magnet a small one on the cell alone may be an artefact. atoms_near lists those within 3.6 Å of the guest, by their x, y and z from it in Å. band is at the one k-point, and gives each image's distance of the guest from its start in Å, and its energy in eV. Of the other bands, an unfinished one was usually stopped as too high, so its top is no saddle, and one to no well ends under 0.05 eV below its top. band's_warnings are the program's own codes. estimated_change_at_a_relaxed_volume_eV comes from the pressures and the bulk modulus, and isn't included in any value.", "lab_check": "This missed its check. In 14 cases in glasses of metals alone, changes between guests in the main method's mean activation over the host's own atom were set against those in measured activation energies of diffusion (Hahn et al., 1987; Dörner and Mehrer, 1991; Sharma et al., 1994; Faupel et al., 2003). They were off by a mean of 0.28 eV, or 99% of their measured size, and 3 of the 6 over 0.3 eV had the right sign. No barrier, binding, substitution energy or vacancy's energy was checked by itself.", "known_errors": "Sites differ, and one guest's barriers in one host scatter by a median 60% of their mean. A missed path leaves a barrier too high. Twice as many bowed paths from another seed moved 48 barriers by a mean of 0.000 eV (0.0% of their mean size). Going from the one k-point to the mesh moved 1309 barriers of voids and vacancies by a mean of 0.05 eV (5% of their mean size), and a 3×3×3 mesh then moved 16 voids' barriers by a mean of 0.02 eV (1% of their mean size). VASP's r²SCAN, on the same structures, differed from 23 barriers by a mean of 0.005 eV (0.5% of their mean size). The test of a top's order left 13 voids' barriers unchanged, 12 of them in metallic glasses. Three more, in trial cells of nitrides, gave no comparison, as the repeat found a lower start. No larger cell was tried.", "the_host": {"cells": "3 periodic cells with no surface, chosen from four or five for a low energy and no strong Bragg peak, though so small a cell can be partly ordered or demixed. Learned potentials quenched them from the melt (NEP89, under 1 GPa, at about 2 and 30 K/ps; PET-MAD-S 1.6 at about 60 K/ps). The learned PET-MAD-S 1.6 annealed each briefly and kept whichever of 520 or more local disturbances, swaps of unlike atoms among them, lowered it, and r²SCAN relaxed it to about zero stress. Such a glass can still settle further, and a deposited film can be more porous, less pure or crystalline.", "atoms_in_a_cell": {"Ni": 55, "W": 45}, "in_r²SCAN_without_spin": {"density_g_cm3": 14.75, "one_cell's_rough_bulk_modulus_GPa": 280, "states_at_the_Fermi_level_per_eV_and_atom": 0.85, "mean_Bader_charges_e": {"Ni": -0.38, "W": 0.46}}}, "over_the_hops": {"on_Ni_sites": {"barrier_eV": {"count": 3, "mean": {"r²SCAN": 0.8, "PBEsol": 0.79, "RPBE": 0.72}, "r²SCAN's_range": [0.22, 1.86], "r²SCAN's_standard_error": 0.53, "methods'_agreement_beyond_0.05_eV": {"on_each_member's_sign": {"agree": 3, "disagree": 0}, "on_each_pair's_order": {"agree": 2, "disagree": 0, "too_close_to_tell": 1}}}}, "on_W_sites": {"substitution_energy_eV": {"count": 1, "mean": {"r²SCAN": 0.36, "PBEsol": 0.25, "RPBE": 0.26}, "methods'_agreement_beyond_0.05_eV": {"on_each_member's_sign": {"agree": 1, "disagree": 0}}}, "binding_to_the_vacancy_eV": null, "barrier_eV": null, "activation_over_the_host's_own_atom_eV": null}}, "hops": [{"hop": 1, "cell": 2, "between_sites_of": "Ni", "barrier_eV": {"r²SCAN": 0.3, "PBEsol": 0.24, "RPBE": 0.23}, "end_over_start_eV": {"r²SCAN": -0.41, "PBEsol": -0.46, "RPBE": -0.48}, "vacancy's_formation_energy_with_no_guest_eV": {"r²SCAN": 2.0, "PBEsol": 2.16, "RPBE": 1.98}, "log10_of_the_hop's_rate_per_s": {"100 °C": {"r²SCAN": 8.8, "PBEsol": 9.7, "RPBE": 9.8, "spread": 1.0}, "400 °C": {"r²SCAN": 10.9, "PBEsol": 11.4, "RPBE": 11.4, "spread": 0.5}}, "in_r²SCAN": {"at_the_start": {"neighbours": {"Ni": {"count": 3, "shortest_Å": 2.34, "mean_Å": 2.42}, "W": {"count": 7, "shortest_Å": 2.49, "mean_Å": 2.69}}, "charge_e": -0.45, "volume_Å³": 12.2, "moment_μB": 0.0, "atoms_near": "Ni -2.23 -0.69 0.14; Ni 1.62 -1.14 -1.44; Ni 1.02 -2.16 0.62; W 2.07 0.11 1.39; W 0.68 2.38 0.49; W -1.55 1.51 -1.32; W -0.84 -1.62 -1.82; W -1.68 1.36 1.58; W 0.78 1.08 -2.49; Ni 2.71 1.06 -0.79; W -1.21 -2.90 0.60; Ni 0.49 1.19 2.95"}, "at_the_top": {"neighbours": {"Ni": {"count": 4, "shortest_Å": 2.32, "mean_Å": 2.5}, "W": {"count": 8, "shortest_Å": 2.42, "mean_Å": 2.88}}, "charge_e": -0.27, "volume_Å³": 12.5, "moment_μB": 0.0, "atoms_near": "Ni -2.13 -0.32 -0.86; W 2.35 0.47 0.35; Ni 1.30 -2.00 -0.64; Ni 0.69 1.42 1.96; W -1.60 1.83 0.73; Ni 1.59 -0.27 -2.17; W -1.01 -2.53 -0.38; W 0.91 2.60 -0.47; W -1.12 1.66 -2.21; W -0.67 -1.21 -2.78; W -2.82 -0.43 1.43; W 0.11 -1.02 3.10; W 2.48 -1.77 1.53; Ni -1.43 1.00 3.05"}, "moving_most_across_the_top": "the guest", "at_the_end": {"neighbours": {"Ni": {"count": 5, "shortest_Å": 2.46, "mean_Å": 2.57}, "W": {"count": 7, "shortest_Å": 2.5, "mean_Å": 2.76}}, "charge_e": -0.3, "volume_Å³": 12.2, "moment_μB": 0.0}, "jump_Å": 2.32, "neighbours_left_behind": 5, "other_atoms_that_moved_over_1_Å": [], "band": [[0.0, 0.0], [0.1, 0.02], [0.3, 0.03], [0.7, 0.1], [1.1], [1.7, -0.01], [2.2, -0.34], [2.3, -0.45]], "moved_with_spin": false, "rise_in_the_cell's_pressure_from_start_to_top_GPa": -0.25, "estimated_change_at_a_relaxed_volume_eV": {"barrier": -0.01}}}, {"hop": 2, "cell": 2, "between_sites_of": "W", "no_barrier": "Beside this guest, a host atom (Ni) moved into the vacancy, so the guest doesn't make this hop.", "no_binding": "The vacancy didn't stay open beside this guest.", "substitution_energy_eV": {"r²SCAN": 0.36, "PBEsol": 0.25, "RPBE": 0.26}, "barrier_of_the_host's_own_atom_eV": {"r²SCAN": 0.96, "PBEsol": 0.93, "RPBE": 0.91}, "vacancy's_formation_energy_with_no_guest_eV": {"r²SCAN": 1.84, "PBEsol": 1.93, "RPBE": 1.64}, "in_r²SCAN": {"with_no_vacancy": {"distance_from_the_site_Å": 0.4, "neighbours": {"Ni": {"count": 3, "shortest_Å": 2.44, "mean_Å": 2.48}, "W": {"count": 8, "shortest_Å": 2.53, "mean_Å": 2.74}}, "charge_e": -0.33, "volume_Å³": 12.0, "moment_μB": 0.0}, "at_the_start": {"neighbours": {"Ni": {"count": 4, "shortest_Å": 2.44, "mean_Å": 2.48}, "W": {"count": 8, "shortest_Å": 2.58, "mean_Å": 2.78}}, "charge_e": -0.34, "volume_Å³": 11.8, "moment_μB": 0.0, "atoms_near": "Ni -1.75 -1.58 -0.63; Ni 0.39 1.45 -1.93; Ni 1.65 -0.83 1.63; Ni -1.12 2.32 -0.08; W 2.22 1.31 -0.07; W -2.18 0.40 1.36; W -0.68 -1.59 2.05; W 0.18 1.60 2.15; W 0.55 -2.66 -0.16; W 0.14 -1.19 -2.45; W -2.83 0.62 -1.12; W 2.75 -1.42 -0.66; Ni 2.37 0.23 -2.38"}}}, {"hop": 3, "cell": 3, "between_sites_of": "Ni", "barrier_eV": {"r²SCAN": 1.86, "PBEsol": 1.93, "RPBE": 1.76}, "end_over_start_eV": {"r²SCAN": 1.59, "PBEsol": 1.68, "RPBE": 1.56}, "vacancy's_formation_energy_with_no_guest_eV": {"r²SCAN": 0.44, "PBEsol": 0.55, "RPBE": 0.38}, "log10_of_the_hop's_rate_per_s": {"100 °C": {"r²SCAN": -12.3, "PBEsol": -13.1, "RPBE": -10.9, "spread": 2.2}, "400 °C": {"r²SCAN": -0.8, "PBEsol": -1.3, "RPBE": 0.0, "spread": 1.3}}, "in_r²SCAN": {"at_the_start": {"neighbours": {"Ni": {"count": 4, "shortest_Å": 2.44, "mean_Å": 2.49}, "W": {"count": 7, "shortest_Å": 2.43, "mean_Å": 2.73}}, "charge_e": -0.36, "volume_Å³": 11.9, "moment_μB": 0.0, "atoms_near": "W 1.67 0.95 1.49; Ni -1.87 0.88 -1.30; Ni 1.17 -1.52 -1.56; Ni 2.28 0.47 -0.92; Ni 0.26 0.62 -2.45; W -2.19 -1.38 0.28; W 0.68 -2.46 0.68; W -2.23 0.92 1.35; W 0.74 2.48 -1.10; W -0.31 -1.06 2.63; Ni -0.55 2.78 0.90; W -1.24 -1.71 -2.13; Ni -0.41 1.47 2.89"}, "at_the_top": {"neighbours": {"Ni": {"count": 4, "shortest_Å": 2.39, "mean_Å": 2.51}, "W": {"count": 4, "shortest_Å": 2.37, "mean_Å": 2.59}}, "charge_e": -0.25, "volume_Å³": 12.8, "moment_μB": 0.0, "atoms_near": "W 0.56 2.18 0.74; Ni 1.14 0.97 -1.87; W -0.59 -2.35 -0.36; Ni 2.02 -1.41 -0.44; W -1.67 -0.80 1.71; Ni 0.37 0.43 2.49; Ni -0.14 -1.02 -2.39; W 1.32 -1.88 1.94; Ni -1.60 1.79 1.81; Ni 2.57 0.32 1.75; W 3.25 0.79 -0.57; W -3.17 -1.02 -0.80; W -3.34 1.25 0.30"}, "moving_most_across_the_top": "the guest", "at_the_end": {"neighbours": {"Ni": {"count": 5, "shortest_Å": 2.31, "mean_Å": 2.53}, "W": {"count": 5, "shortest_Å": 2.31, "mean_Å": 2.55}}, "charge_e": -0.45, "volume_Å³": 12.3, "moment_μB": 0.0}, "jump_Å": 2.26, "neighbours_left_behind": 6, "other_atoms_that_moved_over_1_Å": [], "band": [[0.0, 0.0], [0.0, 0.07], [0.1, 0.16], [0.3, 0.42], [0.6, 0.87], [1.2, 1.6], [1.6, 1.87], [1.9, 1.76], [2.2, 1.58], [2.3, 1.54]], "moved_with_spin": false, "rise_in_the_cell's_pressure_from_start_to_top_GPa": 1.06, "estimated_change_at_a_relaxed_volume_eV": {"barrier": 0.04}}}, {"hop": 4, "cell": 3, "between_sites_of": "Ni", "barrier_eV": {"r²SCAN": 0.22, "PBEsol": 0.19, "RPBE": 0.18}, "end_over_start_eV": {"r²SCAN": -1.04, "PBEsol": -1.09, "RPBE": -0.94}, "vacancy's_formation_energy_with_no_guest_eV": {"r²SCAN": 1.72, "PBEsol": 1.87, "RPBE": 1.65}, "log10_of_the_hop's_rate_per_s": {"100 °C": {"r²SCAN": 9.9, "PBEsol": 10.3, "RPBE": 10.5, "spread": 0.6}, "400 °C": {"r²SCAN": 11.5, "PBEsol": 11.7, "RPBE": 11.8, "spread": 0.3}}, "in_r²SCAN": {"at_the_start": {"neighbours": {"Ni": {"count": 6, "shortest_Å": 2.32, "mean_Å": 2.51}, "W": {"count": 4, "shortest_Å": 2.32, "mean_Å": 2.51}}, "charge_e": -0.37, "volume_Å³": 11.7, "moment_μB": 0.0, "atoms_near": "Ni -1.54 1.70 -0.32; W -0.25 -2.22 0.61; W 0.15 0.93 -2.23; Ni 1.44 -1.29 -1.50; W 0.75 0.43 2.30; Ni 0.85 2.30 0.19; Ni -1.83 0.04 1.66; Ni 2.00 -1.51 0.81; Ni -2.45 -1.12 -0.23; W -1.16 -1.36 -2.21; W -1.08 2.63 2.18; Ni -0.69 -1.55 3.17"}, "at_the_top": {"neighbours": {"Ni": {"count": 4, "shortest_Å": 2.31, "mean_Å": 2.41}, "W": {"count": 4, "shortest_Å": 2.4, "mean_Å": 2.63}}, "charge_e": -0.31, "volume_Å³": 12.2, "moment_μB": 0.0, "atoms_near": "Ni 0.80 -1.58 -1.49; Ni 0.15 2.31 0.34; Ni 1.38 -1.74 0.89; W -0.59 0.71 -2.21; W 0.05 0.31 2.39; W -0.94 -2.18 0.64; Ni -2.11 1.46 -0.25; Ni -2.47 -0.11 1.69; W -1.84 -1.56 -2.15; W 2.15 0.25 -2.53; W 3.28 -0.79 -0.43; Ni -3.15 -1.28 -0.18; Ni 2.84 -0.44 2.14; W 2.10 2.08 2.05"}, "moving_most_across_the_top": "the guest", "at_the_end": {"neighbours": {"Ni": {"count": 5, "shortest_Å": 2.39, "mean_Å": 2.54}, "W": {"count": 6, "shortest_Å": 2.47, "mean_Å": 2.63}}, "charge_e": -0.38, "volume_Å³": 11.8, "moment_μB": 0.0}, "jump_Å": 2.28, "neighbours_left_behind": 5, "other_atoms_that_moved_over_1_Å": [], "band": [[0.0, 0.0], [0.2, 0.05], [0.5, 0.22], [0.7, 0.29], [1.1, 0.1], [1.3, -0.24], [1.7, -0.73], [1.9, -0.98], [2.1, -1.0], [2.3, -1.02]], "moved_with_spin": false, "rise_in_the_cell's_pressure_from_start_to_top_GPa": -0.05, "estimated_change_at_a_relaxed_volume_eV": {"barrier": 0.0}}}], "run_times": ["r²SCAN relaxations and elastic bands in our DFT code, for a hop into a vacancy, 4 runs (99 atoms): 25 to 39 s each on one H200.", "searches for lower electronic states, and single points in r²SCAN, PBEsol and RPBE, in our DFT code, 6 runs (99 to 100 atoms): 46 to 142 s each on one H200.", "a search for paths on the learned potential PET-MAD-S 1.6 (99 atoms): 422 s on 4 vCPUs (Intel Xeon).", "r²SCAN relaxations and elastic bands in our DFT code, for a hop into a vacancy (99 atoms): 37 s on one H100.", "searches for lower electronic states, and single points in r²SCAN, PBEsol and RPBE, in our DFT code, 3 runs (99 to 100 atoms): 49 to 121 s each on one H100.", "r²SCAN relaxations in our DFT code, of a guest on the host's site (100 atoms): 1,350 s on 8 vCPUs (Intel Xeon).", "r²SCAN relaxation of an element's crystal in our DFT code, 2 runs (1 atoms): 7 to 9 s each on 8 vCPUs (AMD EPYC).", "PBEsol relaxation of an element's crystal in our DFT code, 2 runs (1 atoms): 7 s each on 8 vCPUs (AMD EPYC).", "RPBE relaxation of an element's crystal in our DFT code, 2 runs (1 atoms): 8 s each on 8 vCPUs (AMD EPYC)."]}